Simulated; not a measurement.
{"formula": "MgCoP2O7", "space_group": "C2", "property": "magnetic ordering temperature, exchange couplings and magnons", "method": {"name": "r²SCAN+U (U = 2.3 eV on Co) fit to collinear orders' energies, with a classical Monte Carlo", "program": "Our DFT code and UppASD 6.0.2", "known_error": "On oxides and fluorides with a U it was mostly too low, and came within a quarter of the measured ordering temperature for 7 of 9 in our first test but only 1 of 11 in a second, where it gave 0.1 to 2 times the measured one, and it was far too high for a ferromagnetic iodide."}, "notes": ["The couplings are from the energies of collinear orders, with the relaxed crystal held. 10 runs were made, in cells of up to 22 atoms. The k-meshes have 36 to 48 points.", "They are fitted to E = −Σ J e·e over pairs of unit vectors, so a positive J favours parallel spins. There are 5 couplings, out to 7.0 Å, which take in those of longer bonds. They have as many terms as there are energies, so nothing tests the fit.", "The magnons are from linear spin-wave theory without anisotropy.", "The Curie–Weiss temperature is much rougher than an ordering temperature, and can have the wrong sign where couplings compete.", "A coupling's neighbours are the number of such pairs that an atom of its first site has, on average.", "With the same couplings, quantum spins S would have mean-field and Curie–Weiss temperatures (S + 1)/S times as large as these classical ones.", "With a U the couplings and magnons may still be too strong. Classical spins order too low, which can hide that in the temperature.", "The remaining notes are on the crystal's structure and ground state.", "In our tests on oxides, the gap in r²SCAN with a U missed measured ones by 0.5 eV on average, and was about as often too wide as too narrow.", "r²SCAN+U can choose the wrong magnetic order, or give one to a crystal that really has none."], "structure": {"cell": {"a": 6.492, "b": 8.298, "c": 4.509, "beta": 103.4}, "sites": [["Mg", "2a", 0, 0, 0], ["Co", "2a", 0, 0.6224, 0], ["P", "4c", 0.2183, 0.3165, 0.4072], ["O", "2b", 0, 0.3363, 0.5], ["O", "4c", 0.1212, 0.8126, 0.2872], ["O", "4c", 0.2154, 0.1629, 0.2242], ["O", "4c", 0.2364, 0.4671, 0.2195]], "relaxed_in": "r²SCAN+U (U = 2.3 eV on Co)", "starting_structure": "a calculated one from the Materials Project"}, "values": {"neel_temperature_K": 4.7, "mean_field_temperature_K": 6.8, "curie_weiss_temperature_K": -6.4, "model_keeps_the_order": true, "magnon_bandwidth_meV": 1.2, "fastest_magnon_speed_km_per_s": 0.82, "slowest_magnon_speed_km_per_s": 0.19, "mean_spins_with_what_they_induce_μB": {"Co": 3.0}, "chief_couplings": [{"pair": "Co–Co", "distance_Å": 4.51, "neighbours": 2, "spins": "opposed", "J_meV": -0.11}, {"pair": "Co–Co", "distance_Å": 5.27, "neighbours": 4, "spins": "parallel", "J_meV": 0.01}, {"pair": "Co–Co", "distance_Å": 6.43, "neighbours": 4, "spins": "opposed", "J_meV": -0.37}, {"pair": "Co–Co", "distance_Å": 6.49, "neighbours": 2, "spins": "parallel", "J_meV": 0.0}, {"pair": "Co–Co", "distance_Å": 6.99, "neighbours": 2, "spins": "opposed", "J_meV": 0.0}]}, "ground_state": {"method": "r²SCAN+U", "program": "our DFT code", "energy_above_hull_meV_per_atom": 5, "magnetic_order": "antiferromagnetic"}, "repeats": [{"of": "a fit to the energies of spin orders", "report": ["Exchange couplings from the energies of collinear orders, by VASP with r²SCAN+U, with the relaxed crystal held. 10 runs were made, in cells of up to 22 atoms. The k-meshes have 24 points.", "They are fitted to E = −Σ J e·e over pairs of unit vectors, so a positive J favours parallel spins. There are 5 couplings, out to 7.0 Å, which take in those of longer bonds. They have as many terms as there are energies, so nothing tests the fit. The spins are Co 3.0 μB, by the orders' net moments.", "The chief couplings in meV, each with the first atom's number of such neighbours and how their spins lie: Co–Co −0.11 (2 at 4.51 Å, opposed), +0.02 (4 at 5.27 Å, parallel), −0.36 (4 at 6.43 Å, opposed), 0.00 (2 at 6.49 Å, parallel), −0.01 (2 at 6.99 Å, opposed).", "All of one atom's couplings add up to: Co +1.75 meV. In such a sum each counts as positive where it favours this order. In the model, parallel spins lie 1.7 meV per spin above this order, with the structure held. A ground state's lead needn't agree, since there parallel spins relax a structure of their own.", "In the model this order is stable against every small turn, so no spiral, canting or other order lies lower.", "In a classical Monte Carlo (UppASD) it orders at 4.8 K, against 6.8 K in mean field. The Curie–Weiss temperature is −6.1 K.", "Magnons, by UppASD's linear spin-wave theory without anisotropy: their band is 1.2 meV wide, and long waves travel at 0.80 km/s in the fastest direction and 0.22 in the slowest."], "run_times": {"this_calculation": ["UppASD, classical Heisenberg Monte Carlo temperature scan with the model's ground state and spin waves (2 spins and 14 couplings per cell, supercells of some thousands of spins): 42 s on 16 vCPUs (AMD EPYC)."]}}], "notes_on_the_results": {"notes": ["All of one atom's couplings add up to: Co +1.76 meV. In such a sum each counts as positive where it favours this order. In the model, parallel spins lie 1.7 meV per spin above this order, with the structure held.", "In the model this order is stable against every small turn, so no spiral, canting or other order lies lower."]}, "run_times": {"this_property": ["Our DFT code, r²SCAN+U single point, 6 runs (22 atoms, spin-polarised): from 22 s (36 k-points) to 43 s (40 k-points) on 4 vCPUs (AMD EPYC), summing to 3.1 min.", "Our DFT code, r²SCAN+U single point, 4 runs (22 atoms, spin-polarised): from 14 s (48 k-points) to 23 s (40 k-points) on 16 vCPUs (AMD EPYC), summing to 72 s.", "UppASD, classical Heisenberg Monte Carlo temperature scan with the model's ground state and spin waves (2 spins and 14 couplings per cell, supercells of some thousands of spins): 24 s on 16 vCPUs (AMD EPYC).", "Together these used 38 vCPU-minutes."]}}